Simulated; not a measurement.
{"series": "Binding of C₂H₄NO₂⁻, to give Co(III) with n × glycinate, at a net charge of +3 − n", "what_changes": "the number of ligands, n", "about": "These values are gathered from the members' own records, and the series may have further members that aren't given here. A pair of members is compared in the methods that have both. The methods disagree on it if two put it in opposite orders, each by more than any stated margin, and it's otherwise too close to tell if one is within that margin. Signs are counted likewise. A percentage is null where the mean size is within the margin. Agreement between methods doesn't show that they're right.", "quantities": [{"quantity": "log₁₀ K of binding, with 12 outer waters", "methods_and_checks": ["Single points in def2-TZVPD and SMD water, with any CCSD(T) in a local approximation (DLPNO) and near its basis limit, on B3LYP-D4's structures and vibrations of the lowest forms that a learned potential proposed, at 25 °C. Any CCSD(T) has ωB97M-V's outer waters. All methods share their arrangements, which scatter by about 6 kJ/mol a solute, so small differences between members may be chance. Against 553 binding constants that were measured, or follow from measured constants, ωB97M-V's values with 12 outer waters were 2.5 powers of ten off on average (50% of their mean size), with a mean error of +1.8. The other methods' average misses were: PBE0-D3(BJ) 3.3, r²SCAN-D4 2.9, CCSD(T) 2.5 (on 131). Between like-charged cases that differ only in the ion or the ligand, the 2741 changes were off by 67% of their measured mean size, and 92% of the 1754 of a power of ten or more had the right sign. Within one oxidation state, the 2708 changes were off by 67% of their measured mean size, and 92% of the 1736 of a power of ten or more had the right sign. The check of ωB97M-V, whose marks were 2 powers of ten, 50% and 85%, was missed."], "members": [{"member": "n = 1", "note": "[Co(H₂O)₆]³⁺ + C₂H₄NO₂⁻ ⇌ [Co(C₂H₄NO₂)(H₂O)₄]²⁺ + 2 H₂O.", "ωB97M-V": 18.6, "PBE0-D3(BJ)": 19.6, "r²SCAN-D4": 19.2, "CCSD(T)": 23.8}, {"member": "n = 2", "note": "[Co(C₂H₄NO₂)(H₂O)₄]²⁺ + C₂H₄NO₂⁻ ⇌ [Co(C₂H₄NO₂)₂(H₂O)₂]⁺ + 2 H₂O.", "ωB97M-V": 12.5, "PBE0-D3(BJ)": 13.9, "r²SCAN-D4": 11.8, "CCSD(T)": 12.7}], "agreement": {"margin": 0.5, "all methods": {"on_each_member's_sign": {"agree": 2, "disagree": 0}, "on_each_pair's_order": {"agree": 1, "disagree": 0}}, "PBE0-D3(BJ) against ωB97M-V": {"on_each_member's_sign": {"agree": 2, "disagree": 0}, "on_each_pair's_order": {"agree": 1, "disagree": 0}, "mean_difference": 1.2, "mean_absolute_difference_as_percent_of_the_mean_size": 7.7, "mean_absolute_difference_in_changes_between_members_as_percent_of_their_mean_size": 6.6}, "r²SCAN-D4 against ωB97M-V": {"on_each_member's_sign": {"agree": 2, "disagree": 0}, "on_each_pair's_order": {"agree": 1, "disagree": 0}, "mean_difference": -0.05, "mean_absolute_difference_as_percent_of_the_mean_size": 4.2, "mean_absolute_difference_in_changes_between_members_as_percent_of_their_mean_size": 21.3}, "CCSD(T) against ωB97M-V": {"on_each_member's_sign": {"agree": 2, "disagree": 0}, "on_each_pair's_order": {"agree": 1, "disagree": 0}, "mean_difference": 2.7, "mean_absolute_difference_as_percent_of_the_mean_size": 17.4, "mean_absolute_difference_in_changes_between_members_as_percent_of_their_mean_size": 82.0}}}, {"quantity": "log₁₀ K of binding, with no outer waters", "methods_and_checks": ["Single points in def2-TZVPD and SMD water, with any CCSD(T) in a local approximation (DLPNO) and near its basis limit, on B3LYP-D4's structures and vibrations of the lowest forms that a learned potential proposed, at 25 °C. Each species' form was chosen by ωB97M-V, allowing for outer waters, and so needn't be its lowest without them, or in another method. Against 553 binding constants that were measured, or follow from measured constants, ωB97M-V's values with no outer waters were 9.3 powers of ten off on average (185% of their mean size), with a mean error of +9.3. The other methods' average misses were: PBE0-D3(BJ) 10.0, r²SCAN-D4 10.1, LC-ωPBE-D3(BJ) 10.4, CCSD(T) 9.1 (on 188). Between like-charged cases that differ only in the ion or the ligand, the 2741 changes were off by 121% of their measured mean size, and 93% of the 1754 of a power of ten or more had the right sign. Within one oxidation state, the 2708 changes were off by 120% of their measured mean size, and 93% of the 1736 of a power of ten or more had the right sign. The check of ωB97M-V, whose marks were 2 powers of ten, 50% and 85%, was missed."], "members": [{"member": "n = 1", "note": "[Co(H₂O)₆]³⁺ + C₂H₄NO₂⁻ ⇌ [Co(C₂H₄NO₂)(H₂O)₄]²⁺ + 2 H₂O.", "ωB97M-V": 30.6, "PBE0-D3(BJ)": 32.1, "r²SCAN-D4": 32.1, "LC-ωPBE-D3(BJ)": 33.2, "CCSD(T)": 35.8}, {"member": "n = 2", "note": "[Co(C₂H₄NO₂)(H₂O)₄]²⁺ + C₂H₄NO₂⁻ ⇌ [Co(C₂H₄NO₂)₂(H₂O)₂]⁺ + 2 H₂O.", "ωB97M-V": 24.1, "PBE0-D3(BJ)": 25.1, "r²SCAN-D4": 25.0, "LC-ωPBE-D3(BJ)": 26.1, "CCSD(T)": 24.3}], "agreement": {"margin": 0.5, "all methods": {"on_each_member's_sign": {"agree": 2, "disagree": 0}, "on_each_pair's_order": {"agree": 1, "disagree": 0}}, "PBE0-D3(BJ) against ωB97M-V": {"on_each_member's_sign": {"agree": 2, "disagree": 0}, "on_each_pair's_order": {"agree": 1, "disagree": 0}, "mean_difference": 1.25, "mean_absolute_difference_as_percent_of_the_mean_size": 4.6, "mean_absolute_difference_in_changes_between_members_as_percent_of_their_mean_size": 7.7}, "r²SCAN-D4 against ωB97M-V": {"on_each_member's_sign": {"agree": 2, "disagree": 0}, "on_each_pair's_order": {"agree": 1, "disagree": 0}, "mean_difference": 1.2, "mean_absolute_difference_as_percent_of_the_mean_size": 4.4, "mean_absolute_difference_in_changes_between_members_as_percent_of_their_mean_size": 9.2}, "LC-ωPBE-D3(BJ) against ωB97M-V": {"on_each_member's_sign": {"agree": 2, "disagree": 0}, "on_each_pair's_order": {"agree": 1, "disagree": 0}, "mean_difference": 2.3, "mean_absolute_difference_as_percent_of_the_mean_size": 8.4, "mean_absolute_difference_in_changes_between_members_as_percent_of_their_mean_size": 9.2}, "CCSD(T) against ωB97M-V": {"on_each_member's_sign": {"agree": 2, "disagree": 0}, "on_each_pair's_order": {"agree": 1, "disagree": 0}, "mean_difference": 2.7, "mean_absolute_difference_as_percent_of_the_mean_size": 9.9, "mean_absolute_difference_in_changes_between_members_as_percent_of_their_mean_size": 76.9}}}, {"quantity": "the product's shortest bond from the centre to that ligand, in Å", "methods_and_checks": ["B3LYP-D4 in C-PCM water, with no outer waters. Each species' form was chosen by ωB97M-V, allowing for outer waters, and so needn't be its lowest without them, or in another method."], "members": [{"member": "n = 1", "note": "In [Co(C₂H₄NO₂)(H₂O)₄]²⁺.", "B3LYP-D4": 1.858}, {"member": "n = 2", "note": "In [Co(C₂H₄NO₂)₂(H₂O)₂]⁺.", "B3LYP-D4": 1.872}]}]}